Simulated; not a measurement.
{"formula": "Ta7Mo", "space_group": "C2/m", "property": "relaxed structure and formation energy", "method": {"name": "r²SCAN", "program": "dft", "known_error": "On alloys and other crystals with few anions or none in our tests, it missed measured formation enthalpies by 0.05 eV per atom and volumes by 1.5% on average. Its competing phases and elements may have used one too. Put on one zero, their energies agreed within 0.13 meV per atom in nine of ten, but about one magnetic run in fifty ended in another state."}, "notes": ["A learned potential took the relaxation's first steps, and DFT finished it. No distortion of lower symmetry was looked for, except any that an order of spins or orbitals brings, so the crystal may be unstable against one.", "The values with spin–orbit coupling rest on a further run, with no atom moved. All the others leave it out.", "The hull is built from a list of measured and predicted phases of these elements, in the same method. Most of those were relaxed by a learned potential and then loosely by DFT, which in a few left the potential's cell as it was.", "In our tests the cohesive energies of 22 transition metals missed by 0.4 eV per atom on average, and a compound carries its elements' errors in proportion.", "The states at the Fermi level are averaged over about 0.1 eV.", "A label such as Ta1 counts that element's sites, in the structure's order.", "The formation energy is relative to bcc Ta and bcc Mo."], "caution": "Some of these results are doubtful; see the notes after them.", "values": {"formation_energy_eV_per_atom": -0.051, "energy_above_hull_meV_per_atom": 16, "cohesive_energy_eV_per_atom": 7.72, "band_gap_eV": 0.0, "states_at_fermi_level_per_eV_per_atom": 1.01, "unenhanced_sommerfeld_coefficient_mJ_per_K2_per_mol_of_atoms": 2.39, "density_g_per_cm3": 15.97, "volume_Å3_per_atom": 17.71, "magnetic_order": "none", "formation_energy_with_spin_orbit_eV_per_atom": -0.054, "band_gap_with_spin_orbit_eV": 0.0, "states_at_fermi_level_with_spin_orbit_per_eV_per_atom": 1.04, "dimensions_of_bonding": 3, "is_polar": false, "nearest_neighbours_Å": {"Ta–Mo": 2.75, "Ta–Ta": 2.79}, "neighbours": {"Ta1": "12 Ta (8 at 2.79 to 2.87 and 4 at 3.31 Å) and 2 Mo at 3.29 Å", "Ta2": "3 Mo (1 at 2.75 and 2 at 3.35 Å) and 11 Ta at 2.79 to 3.34 Å", "Ta3": "1 Mo at 2.80 Å and 13 Ta at 2.82 to 3.34 Å", "Ta4": "2 Mo at 2.82 Å and 12 Ta at 2.87 to 3.38 Å", "Mo": "14 Ta (8 at 2.75 to 2.82 and 6 at 3.29 to 3.35 Å)"}, "lowest_mixture_of_other_formulas": [{"formula": "Ta", "space_group": "P-42_1m", "share_of_atoms": 0.562, "formation_energy_eV_per_atom": -0.01, "lies_below_the_elements_reference": true, "structure_is_from": "the Materials Project"}, {"formula": "Ta5Mo2", "space_group": "C2/m", "share_of_atoms": 0.438, "formation_energy_eV_per_atom": -0.141, "structure_is_from": "Alexandria"}], "energy_above_that_mixture_meV_per_atom": 16}, "structure": {"cell": {"a": 9.842, "b": 4.641, "c": 6.579, "beta": 109.48}, "sites": [["Ta", "2a", 0, 0, 0], ["Ta", "4i", 0.2402, 0, 0.3739], ["Ta", "4i", 0.2457, 0, 0.8694], ["Ta", "4i", 0.4983, 0, 0.256], ["Mo", "2c", 0, 0, 0.5]], "relaxed_in": "r²SCAN", "before_relaxation": {"source": "a calculated one from the Alexandria database", "space_group": "C2/m", "cell": {"a": 9.887, "b": 4.644, "c": 6.624, "beta": 109.6}, "sites": [["Ta", "2a", 0, 0, 0], ["Ta", "4i", 0.2413, 0, 0.3742], ["Ta", "4i", 0.2461, 0, 0.8697], ["Ta", "4i", 0.4981, 0, 0.2554], ["Mo", "2c", 0, 0, 0.5]]}}, "notes_on_the_results": {"notes": ["Another structure of this formula, one from Alexandria in space group Cmmm, lies 2 meV per atom above the crystal, which counts as a tie, and has nearly the same volume.", "No lower state came from starting with parallel or opposed spins."]}, "run_times": {"relaxation_and_ground_state": ["The learned potential PET-MAD, first guess at the structure, which DFT may not use (8 atoms): 9 s on 4 vCPUs (AMD EPYC).", "r²SCAN single point, 23 runs (8 atoms): from 8 s (240 k-points, light settings) to 33 s (240 k-points, spin-polarised, light settings) on 4 vCPUs (AMD EPYC), summing to 7.8 min.", "r²SCAN single point (8 atoms, 672 k-points): 8 s on 16 vCPUs (AMD EPYC).", "r²SCAN relaxation, 2 runs (8 atoms): 12 s (672 k-points, 4 steps) and 13 s (288 k-points, 6 steps) on 16 vCPUs (AMD EPYC).", "r²SCAN single point with band energies (8 atoms, 384 k-points, bands at 432 k-points): 16 s on 16 vCPUs (AMD EPYC).", "r²SCAN single point with density of states (8 atoms, 147 k-points, 1,176-point k-mesh for the density of states): 6 s on 16 vCPUs (AMD EPYC).", "r²SCAN+SOC single point with density of states (8 atoms, 147 k-points, 1,176-point k-mesh for the density of states): 22 s on 16 vCPUs (AMD EPYC).", "Together these used 52 vCPU-minutes."]}}